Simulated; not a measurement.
{"material": "amorphous Hf₀.₇B₀.₃O₁.₅₉N₀.₁₈ on 4H-SiC", "family": "amorphous insulators on GaN and silicon carbide", "design": {"channel": "4H-SiC", "host": "Hf", "guest": "B", "share": 0.3, "nitrogen": 0.1}, "what": "one cell of amorphous Hf₀.₇B₀.₃O₁.₅₉N₀.₁₈", "formula": "Hf28B12N8O62", "method": "Quenched from the melt with the learned potential PET-MAD, which also gave the vibrations, and relaxed with its cell in r²SCAN (our DFT code). The gap with vibrations is from one snapshot, so its difference from the gap at rest is noisy. A gap is at Γ. It passes over one filled level for every 20 anions, and up to as many empty ones that are spread over fewer than ten atoms. The optical permittivity is from r²SCAN in VASP.", "check_against_measurements": {"summary": "Barriers for holes were compared with 18 photoemission values from three groups, mostly of simple oxides on GaN. A change of insulator within one group's values was 0.63 eV off, against 1.03 eV for predicting no change, but among the metal oxides alone it was hardly better than predicting no change. Barriers for electrons failed the same check (1.6 eV off, no better than no change), and oxynitrides, the interface's own dipole and the other properties are unchecked.", "properties": {"barrier for holes": {"bar": "missed, with an error in a change of 0.63 eV, where 0.5 was allowed and predicting no change gives 1.03", "least_change_taken_as_resolved": "0.65 eV"}}, "failed": {"barrier for electrons": "an error in a change of 1.63 eV, against a bar of 0.50 and 1.60 for predicting no change"}}, "known_limit": "Against 12 measured cases on GaN and SiC, ten of this method's conduction edges were within about 0.8 eV, as often high as low. MgO's was about 3 eV too low, and that of an oxide of Al and Ti 1.5 eV too high. So a change in the barrier for electrons between insulators was no better than predicting none.", "caveats": ["By our own rule, a cell is partly crystallised if its cations' strongest Bragg peak is over half a perfect crystal's. Glassy ones have 0.15 to 0.4 of it, and some lie between.", "The hybrid's gaps of these glasses can miss those of real films by about 2 eV either way. Silica's is 9.9 eV against a measured 8.9 (Afanas'ev and Stesmans, 2000), and MgO's barriers on GaN are 2.3 eV for holes and 0.1 for electrons, against a measured 1.2 and 2.8 (Supardan and colleagues, 2019)."], "quench_ps": 13.8, "partly_crystallised": false, "density_g_cm3": 6.96, "optical_permittivity_zz": 3.549, "gap_ev": {"r2scan": 3.797, "hse06": 4.768, "dielectric_dependent_pbe0": 5.817, "dielectric_dependent_pbe0_with_vibrations": 5.922}, "cations": {"B": {"anions_around": 2.833, "median_bond_angstrom": 1.383}, "Hf": {"anions_around": 6.214, "median_bond_angstrom": 2.111}}, "largest_force_left_ev_angstrom": 0.036, "structure_from_learned_potential": {"lattice_angstrom": [[11.471, 0.0, 0.0], [0.0, 11.471, 0.0], [0.0, 0.0, 11.471]], "sites_fractional": [["B", 0.4789, 0.0917, 0.002], ["O", 0.5167, 0.1804, 0.4399], ["O", 0.6093, 0.9986, 0.3497], ["Hf", 0.9589, 0.5975, 0.0492], ["O", 0.3976, 0.6442, 0.5847], ["Hf", 0.3463, 0.4984, 0.4844], ["O", 0.3767, 0.1688, 0.2583], ["O", 0.9858, 0.6746, 0.21], ["Hf", 0.4433, 0.9929, 0.746], ["O", 0.1242, 0.2638, 0.2372], ["O", 0.3606, 0.9034, 0.8688], ["O", 0.8966, 0.3761, 0.6489], ["O", 0.3678, 0.1297, 0.0147], ["Hf", 0.2603, 0.2091, 0.1172], ["O", 0.1806, 0.225, 0.6575], ["Hf", 0.0137, 0.5105, 0.5966], ["O", 0.9958, 0.1689, 0.5812], ["Hf", 0.549, 0.1341, 0.2494], ["O", 0.0245, 0.3851, 0.4616], ["O", 0.8597, 0.829, 0.7339], ["Hf", 0.234, 0.7088, 0.6256], ["O", 0.4531, 0.7754, 0.2807], ["O", 0.8219, 0.3711, 0.3466], ["Hf", 0.6907, 0.8383, 0.6727], ["O", 0.2801, 0.3401, 0.4268], ["Hf", 0.5705, 0.3147, 0.6864], ["N", 0.5641, 0.5419, 0.1385], ["B", 0.1155, 0.1741, 0.5735], ["O", 0.8048, 0.3243, 0.143], ["Hf", 0.2272, 0.9542, 0.5268], ["O", 0.1839, 0.8253, 0.2055], ["N", 0.1337, 0.5687, 0.0074], ["Hf", 0.4234, 0.6157, 0.2374], ["Hf", 0.5039, 0.8778, 0.4087], ["Hf", 0.9251, 0.9964, 0.5823], ["O", 0.9368, 0.1335, 0.1003], ["B", 0.7679, 0.31, 0.2575], ["B", 0.1905, 0.9333, 0.1836], ["O", 0.6302, 0.7521, 0.4735], ["O", 0.8878, 0.9504, 0.0114], ["O", 0.0644, 0.5005, 0.7651], ["O", 0.7155, 0.4522, 0.9353], ["B", 0.9861, 0.8891, 0.9798], ["N", 0.1904, 0.7923, 0.468], ["O", 0.6176, 0.6891, 0.6977], ["Hf", 0.7015, 0.2978, 0.9927], ["B", 0.984, 0.7347, 0.5133], ["O", 0.9303, 0.8393, 0.4977], ["O", 0.4839, 0.5527, 0.3907], ["O", 0.7023, 0.2648, 0.5585], ["B", 0.6767, 0.5544, 0.1287], ["B", 0.7098, 0.6852, 0.4104], ["O", 0.2822, 0.0896, 0.7855], ["Hf", 0.8727, 0.5693, 0.314], ["O", 0.1931, 0.0402, 0.1675], ["N", 0.7721, 0.0231, 0.6615], ["Hf", 0.6924, 0.0827, 0.8109], ["O", 0.6673, 0.4672, 0.6831], ["N", 0.2453, 0.5629, 0.3205], ["O", 0.8729, 0.5946, 0.6761], ["O", 0.3754, 0.2716, 0.725], ["Hf", 0.8081, 0.4686, 0.7837], ["Hf", 0.1379, 0.408, 0.3302], ["O", 0.3179, 0.8774, 0.6541], ["O", 0.4997, 0.3775, 0.8425], ["O", 0.7692, 0.7146, 0.3157], ["O", 0.5523, 0.2988, 0.0681], ["O", 0.1951, 0.5392, 0.5725], ["Hf", 0.2007, 0.9274, 0.8173], ["B", 0.2917, 0.1748, 0.6948], ["N", 0.3536, 0.6014, 0.0658], ["O", 0.0934, 0.9683, 0.6527], ["O", 0.8757, 0.6014, 0.8916], ["O", 0.8306, 0.1027, 0.459], ["O", 0.7784, 0.1199, 0.9691], ["Hf", 0.1282, 0.4205, 0.9036], ["O", 0.5453, 0.0576, 0.096], ["B", 0.8713, 0.0679, 0.0296], ["B", 0.3826, 0.3483, 0.8191], ["O", 0.0, 0.4556, 0.2203], ["Hf", 0.8684, 0.2784, 0.5043], ["N", 0.3022, 0.3993, 0.8935], ["Hf", 0.1303, 0.6995, 0.3249], ["O", 0.6087, 0.9193, 0.7987], ["O", 0.4793, 0.4241, 0.5785], ["O", 0.3319, 0.3662, 0.1378], ["O", 0.728, 0.5736, 0.4552], ["Hf", 0.3464, 0.1757, 0.4318], ["O", 0.5559, 0.9366, 0.5762], ["O", 0.5686, 0.1333, 0.6825], ["Hf", 0.4385, 0.4337, 0.0233], ["O", 0.0419, 0.7053, 0.6178], ["O", 0.7102, 0.2638, 0.81], ["O", 0.6853, 0.231, 0.2789], ["N", 0.9884, 0.6326, 0.436], ["Hf", 0.9679, 0.7098, 0.7871], ["O", 0.9591, 0.4146, 0.9862], ["O", 0.1651, 0.1212, 0.4742], ["B", 0.2439, 0.593, 0.0355], ["O", 0.1569, 0.7563, 0.7851], ["O", 0.5256, 0.0959, 0.8911], ["Hf", 0.5807, 0.5803, 0.5717], ["O", 0.0838, 0.9454, 0.943], ["O", 0.3498, 0.1054, 0.6014], ["O", 0.7894, 0.5667, 0.1368], ["Hf", 0.9905, 0.2983, 0.1175], ["O", 0.9787, 0.769, 0.9711], ["O", 0.3605, 0.9829, 0.4108], ["Hf", 0.6578, 0.0938, 0.5212], ["O", 0.1275, 0.2676, 0.0078]]}, "structure_after_r2scan": {"lattice_angstrom": [[11.211, 0.251, -0.137], [0.251, 11.566, 0.141], [-0.137, 0.141, 11.474]], "sites_fractional": [["B", 0.4825, 0.0881, 0.0046], ["O", 0.5225, 0.192, 0.4354], ["O", 0.6163, 0.0128, 0.3353], ["Hf", 0.9537, 0.6072, 0.0628], ["O", 0.3983, 0.6358, 0.5933], ["Hf", 0.3417, 0.4985, 0.4821], ["O", 0.3707, 0.1681, 0.2619], ["O", 0.9832, 0.671, 0.2244], ["Hf", 0.4493, 0.9926, 0.7592], ["O", 0.1042, 0.255, 0.2285], ["O", 0.3671, 0.9071, 0.88], ["O", 0.9006, 0.3887, 0.6308], ["O", 0.3692, 0.1323, 0.0183], ["Hf", 0.2487, 0.1951, 0.1217], ["O", 0.1891, 0.2351, 0.6509], ["Hf", 0.0094, 0.5231, 0.5867], ["O", 0.0009, 0.1861, 0.5717], ["Hf", 0.5502, 0.154, 0.2348], ["O", 0.0153, 0.4252, 0.4256], ["O", 0.8688, 0.8215, 0.7756], ["Hf", 0.2367, 0.7106, 0.6314], ["O", 0.4509, 0.7889, 0.2692], ["O", 0.8182, 0.3796, 0.3274], ["Hf", 0.7223, 0.8373, 0.6724], ["O", 0.2752, 0.3436, 0.4207], ["Hf", 0.5788, 0.3123, 0.6856], ["N", 0.5543, 0.5384, 0.1418], ["B", 0.1223, 0.1837, 0.5686], ["O", 0.7915, 0.3223, 0.1274], ["Hf", 0.2414, 0.9563, 0.5309], ["O", 0.1703, 0.8191, 0.2084], ["N", 0.1178, 0.5554, 0.9918], ["Hf", 0.4199, 0.6303, 0.2391], ["Hf", 0.5228, 0.8866, 0.3923], ["Hf", 0.9357, 0.0107, 0.5739], ["O", 0.9398, 0.1246, 0.1035], ["B", 0.7658, 0.3111, 0.2448], ["B", 0.1861, 0.9238, 0.1839], ["O", 0.6095, 0.7328, 0.4585], ["O", 0.8817, 0.9509, 0.0111], ["O", 0.075, 0.5076, 0.7563], ["O", 0.7103, 0.451, 0.9341], ["B", 0.9828, 0.8877, 0.9815], ["N", 0.1919, 0.8021, 0.4746], ["O", 0.6315, 0.6993, 0.6873], ["Hf", 0.6736, 0.2989, 0.9768], ["B", 0.961, 0.7437, 0.5304], ["O", 0.8869, 0.8424, 0.5311], ["O", 0.4769, 0.5558, 0.3895], ["O", 0.7064, 0.2705, 0.5564], ["B", 0.6688, 0.5526, 0.1292], ["B", 0.6966, 0.6685, 0.4052], ["O", 0.2802, 0.091, 0.7875], ["Hf", 0.8743, 0.5613, 0.3197], ["O", 0.1962, 0.0291, 0.1655], ["N", 0.7985, 0.0285, 0.6694], ["Hf", 0.706, 0.0779, 0.8105], ["O", 0.6661, 0.4652, 0.6952], ["N", 0.2393, 0.569, 0.3193], ["O", 0.874, 0.5984, 0.6876], ["O", 0.384, 0.2658, 0.7378], ["Hf", 0.8216, 0.4631, 0.7965], ["Hf", 0.1483, 0.4088, 0.2945], ["O", 0.3299, 0.8751, 0.6627], ["O", 0.5146, 0.3476, 0.8664], ["O", 0.7523, 0.6977, 0.3084], ["O", 0.5394, 0.2932, 0.0994], ["O", 0.192, 0.5509, 0.5677], ["Hf", 0.2015, 0.928, 0.819], ["B", 0.2987, 0.1763, 0.6983], ["N", 0.3328, 0.5971, 0.0753], ["O", 0.1029, 0.9756, 0.6545], ["O", 0.8801, 0.5938, 0.9037], ["O", 0.837, 0.1097, 0.4524], ["O", 0.7701, 0.1259, 0.9771], ["Hf", 0.1257, 0.4096, 0.8908], ["O", 0.5523, 0.0528, 0.0989], ["B", 0.8663, 0.0674, 0.0342], ["B", 0.3941, 0.3305, 0.8381], ["O", 0.997, 0.4562, 0.1802], ["Hf", 0.8657, 0.2929, 0.4933], ["N", 0.3087, 0.3882, 0.9045], ["Hf", 0.1227, 0.7046, 0.3414], ["O", 0.6231, 0.9214, 0.7892], ["O", 0.4782, 0.4196, 0.5781], ["O", 0.2934, 0.3677, 0.1591], ["O", 0.7304, 0.5628, 0.4606], ["Hf", 0.3513, 0.1793, 0.4347], ["O", 0.6022, 0.9354, 0.5519], ["O", 0.5813, 0.1303, 0.6797], ["Hf", 0.415, 0.4275, 0.0514], ["O", 0.038, 0.7173, 0.627], ["O", 0.7214, 0.2592, 0.8054], ["O", 0.6992, 0.2266, 0.283], ["N", 0.9713, 0.6541, 0.4467], ["Hf", 0.9839, 0.6961, 0.8021], ["O", 0.9453, 0.3679, 0.9258], ["O", 0.1716, 0.1235, 0.4751], ["B", 0.2248, 0.5853, 0.0328], ["O", 0.1694, 0.7561, 0.7931], ["O", 0.5299, 0.0931, 0.894], ["Hf", 0.5811, 0.5824, 0.5799], ["O", 0.0801, 0.9414, 0.941], ["O", 0.3614, 0.1069, 0.6082], ["O", 0.7835, 0.5661, 0.1358], ["Hf", 0.9762, 0.2918, 0.0932], ["O", 0.9836, 0.7682, 0.988], ["O", 0.3739, 0.9865, 0.4186], ["Hf", 0.6655, 0.098, 0.5124], ["O", 0.1286, 0.2603, 0.0013]]}, "run_times": ["r²SCAN and HSE06 on the channel's crystal in our DFT code (8 atoms): 8 s on 16 vCPUs (Intel Xeon).", "melt, quench and vibrations of the glass with PET-MAD, 6 runs (110 atoms): 1,158 to 2,225 s each on 4 vCPUs (AMD EPYC, Intel Xeon).", "r²SCAN relaxation of the glass in our DFT code, 6 runs (110 atoms): 190 to 702 s each on 16 vCPUs (AMD EPYC, Intel Xeon).", "levels of the glass in our DFT code, once with HSE06 and twice with dielectric-dependent PBE0, 6 runs (110 atoms): 440 to 835 s each on 16 vCPUs (AMD EPYC, Intel Xeon).", "melt and quench of the insulator on the channel with PET-MAD, 10 runs (282 atoms): 1,174 to 3,328 s each on 16 vCPUs (AMD EPYC).", "r²SCAN relaxation of the stack in our DFT code, 10 runs (378 atoms): 289 to 834 s each on 16 vCPUs (AMD EPYC, Intel Xeon)."]}